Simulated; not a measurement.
{"formula": "ZrP2S6", "space_group": "P4_2/m", "property": "point defect", "of": {"defect": "Br on S's site", "site": ["S", "8k", 0.207, 0.3066, 0.1791]}, "method": {"name": "HSE06 supercell at one k-point, with the atoms held where r²SCAN left them after a search in PBEsol, and corrected for its size", "program": "VASP 6.6.1, with our DFT code for the band gap and the permittivities, and pydefect 0.10.1 for the correction", "known_error": "Twenty donors' levels were 0.13 eV from measured ones on average, but the eight deeper than 0.1 eV were 0.3 off and the worst 1.2."}, "notes": ["Only the nearest neighbours are listed, so longer bonds may be left out.", "The remaining notes are on the crystal's structure and ground state.", "The gap in r²SCAN is typically 20 to 30% too narrow, by our tests."], "caution": "Some of these results are doubtful; see the notes after them.", "values": {"host_band_gap_eV": 2.5, "stable_charges": [1, -1], "transition_levels": [{"charges": "+1/-1", "above_valence_band_eV": 1.77, "below_conduction_band_eV": 0.73}]}, "structure": {"cell": {"a": 6.8, "c": 9.548}, "sites": [["Zr", "2e", 0, 0, 0.25], ["P", "4j", 0.0554, 0.3431, 0], ["S", "4j", 0.1807, 0.8405, 0], ["S", "8k", 0.207, 0.3066, 0.1791]], "relaxed_in": "r²SCAN", "starting_structure": "a calculated one from the Materials Project"}, "ground_state": {"method": "r²SCAN", "program": "our DFT code", "energy_above_hull_meV_per_atom": 0, "magnetic_order": "none"}, "notes_on_the_results": {"notes": ["Charges from +1 to −1 were calculated, in a supercell of 54 atoms whose images lie 9.6 Å apart. There, at one mean-value k-point, away from Γ, VASP relaxed ten defect structures with PBEsol, and then, with r²SCAN, the best at each charge that the defect held. A relaxation stops, often at its first step in the second functional, once it is predicted to gain under 4 meV more in the first or 8 meV in the second, and that gain is counted. One that runs out of steps may have up to 50 meV left. The size correction (after Kumagai and Oba) uses a static permittivity of 7.3 to 11.9 by axis. Of two sites it is on the one that is lowest at a charge of +1, by 0.18 eV in PBEsol. Its other charges were started only there, and on another site its levels may differ.", "VASP then ran HSE06 on four of the defect's structures and on the perfect cell, with the atoms held. Those are the states that were stable in r²SCAN or might become so, and the hybrid hasn't tested any other charge. The valence-band top is the perfect cell's highest level, moved by r²SCAN's step from its k-point to the true top, and the gap of 2.5 eV is HSE06's by our DFT code.", "As the Fermi level rises through the gap, the defect's charge goes from +1 to −1. (+1/−1) lies 1.77 eV above the valence-band top and 0.73 eV below the conduction-band bottom. It takes more than one electron at once (negative U), and there the charge 0 lies 0.10 eV higher.", "Counting from the valence-band top, the study from r²SCAN's energies, in the same gap, has (+1/0) at 1.68 eV; (0/−1) unsettled at 1.88 eV. That study's energy at a charge of 0 isn't plain r²SCAN's, whose self-interaction tends to spread a carrier. The trapped electron's energy is taken from its orbital, as calculated in the same structure without that carrier. Not all of that study's levels are settled.", "At a charge of +1, it has 1 P at 2.29 Å, where S had 1 P at 2.01 Å. At a charge of −1, it has 1 Zr at 2.61 Å, 1 P at 2.86 Å and 2 S at 3.14 Å, where S had 1 P at 2.01 Å and 1 Zr at 2.61 Å, and lies 1.2 Å off the site.", "With self-interaction taken out, the study in r²SCAN traps an electron 0.82 eV from the conduction-band bottom, at a charge of 0. Methods can differ by half an eV or more on such a carrier, even on one structure.", "HSE06 often makes so wide a gap too narrow, by a few tenths of an eV or, in the widest, by over 2 eV, so levels may lie further from one edge or both than is given, and one just inside the true gap may be missed.", "Another form of this crystal is 1 meV per atom lower, so this one may be unstable to a distortion that this supercell can't hold."]}, "run_times": {"this_property": ["Our DFT code, r²SCAN single point (18 atoms, 36 k-points): 9 s on 4 vCPUs (AMD EPYC).", "Our DFT code, HSE06 single point with band energies (18 atoms, 32 k-points, bands at 2 k-points): 99 s on 16 vCPUs (AMD EPYC).", "Our DFT code, r²SCAN single point with band energies (18 atoms, 54 k-points, bands at 4 k-points): 12 s on 4 vCPUs (AMD EPYC).", "Our DFT code, r²SCAN DFPT Γ-point phonons, permittivity and Born charges with their ground state (18 atoms, 36 k-points, further k-points of its own for the field's response): 63 s on 16 vCPUs (AMD EPYC).", "pydefect, finite-size charge corrections, 28 runs: 2 to 4 s each on 4 vCPUs, summing to 85 s.", "Its runs, timed or not, include those on the perfect crystal, and the semilocal search for the defect's structures."]}}